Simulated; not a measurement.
{"material": "amorphous Hf₃₂La₃₀Si₂₂Al₁₆ oxide", "nominal_atomic_percent": {"Al": 5.78, "Hf": 11.55, "La": 10.83, "O": 63.9, "Si": 7.94}, "how_its_cells_were_made": "The learned potential PET-MAD-S 1.6 cooled 6 melts of about 100 atoms (starting temperature 4000 to 4500 K) at 88 to 99 K/ps, with its pressure corrected to DFT's, to 45% of their starting temperature, and then to 300 K in a few ps. VASP, in r²SCAN+rVV10 without spin, then relaxed each glass's atoms and volume at 0 K. Springs kept the hot anions from pairing. So fast a quench leaves more disorder than a real glass has, and the composition may really crystallise or unmix.", "cell": "Number 1 of 6. One cell's values scatter about the glass's.", "atoms_in_the_cell": {"Al": 6, "Hf": 11, "La": 10, "O": 62, "Si": 8}, "structure": {"method": "A learned potential's quench, last relaxed in r²SCAN+rVV10 by our DFT code.", "cubic_cell_side_angstrom": 10.821, "positions_angstrom": {"Al": [[4.49, 9.55, 3.66], [10.72, 1.75, 6.93], [2.5, 0.95, 4.87], [9.74, 3.33, 3.35], [6.63, 8.61, 5.5], [9.77, 0.7, 9.79]], "Hf": [[4.03, 8.22, 7.0], [8.91, 9.77, 7.57], [8.44, 1.47, 1.58], [0.0, 10.53, 2.52], [8.51, 3.94, 5.95], [6.05, 5.9, 4.47], [2.32, 7.05, 0.25], [7.61, 5.12, 1.02], [1.75, 2.65, 2.13], [8.06, 0.54, 4.76], [4.0, 4.11, 0.28]], "La": [[1.65, 4.27, 5.52], [9.72, 7.4, 10.2], [6.81, 5.71, 8.35], [10.64, 3.93, 9.49], [10.53, 6.33, 3.03], [2.89, 1.65, 8.37], [6.69, 2.22, 9.3], [5.08, 2.4, 3.87], [7.12, 8.28, 2.33], [1.16, 8.63, 5.19]], "O": [[5.16, 0.85, 8.25], [10.77, 8.66, 3.1], [2.19, 9.42, 7.51], [8.81, 6.79, 1.5], [6.56, 1.12, 0.73], [3.83, 3.0, 1.9], [8.83, 10.61, 3.0], [1.35, 7.99, 9.57], [0.61, 6.36, 0.71], [3.47, 8.93, 5.18], [6.6, 4.17, 5.19], [5.27, 9.76, 1.91], [2.25, 4.05, 7.88], [5.55, 9.67, 6.72], [4.82, 4.8, 7.87], [7.12, 1.61, 3.23], [6.23, 9.79, 10.35], [1.78, 3.52, 0.34], [9.11, 2.33, 4.74], [5.64, 7.19, 6.15], [6.54, 1.23, 5.94], [2.62, 8.94, 1.01], [10.64, 6.02, 8.38], [3.94, 1.07, 6.08], [6.45, 5.74, 2.52], [6.18, 9.73, 4.2], [4.04, 0.38, 0.22], [4.65, 7.65, 3.29], [0.61, 4.05, 3.12], [2.94, 6.51, 7.17], [8.06, 9.54, 5.83], [8.56, 3.58, 1.94], [8.7, 5.28, 10.09], [7.42, 7.4, 4.38], [6.75, 7.23, 10.71], [3.17, 5.68, 9.77], [9.01, 2.21, 10.52], [8.64, 5.93, 6.7], [9.78, 10.74, 0.62], [4.1, 5.23, 4.14], [9.67, 0.46, 6.39], [2.05, 6.83, 3.64], [9.23, 4.81, 4.24], [2.0, 10.55, 9.83], [0.14, 1.64, 8.73], [10.39, 3.49, 6.82], [10.55, 9.87, 8.94], [3.75, 0.33, 3.65], [2.53, 2.59, 4.1], [6.06, 4.37, 10.79], [7.68, 8.34, 8.62], [7.7, 3.64, 7.81], [1.52, 1.68, 6.29], [0.29, 6.27, 5.66], [3.49, 5.96, 1.58], [10.17, 8.18, 7.03], [1.12, 10.8, 4.21], [1.7, 0.59, 1.47], [4.22, 2.81, 9.74], [5.0, 7.96, 8.83], [8.3, 0.34, 8.84], [10.44, 1.86, 2.44]], "Si": [[5.33, 0.46, 6.7], [3.54, 6.45, 3.16], [2.63, 10.47, 0.53], [1.3, 9.42, 8.86], [6.36, 8.37, 9.63], [3.31, 5.26, 8.17], [5.51, 10.7, 0.66], [10.14, 6.55, 6.94]]}}, "density": {"method": "The volume that VASP's r²SCAN+rVV10 gave after the learned potential's quench.", "known_error": "It was 4% from the measured density (root mean square) in 45 oxide glasses and dense films.", "g_per_cm3": 6.2}, "thermal_conductivity": {"method": "Calculated by the harmonic theory of Allen and Feldman, in r²SCAN+rVV10 without spin, by our plane-wave PAW DFT code. That relaxed the cell's atoms again at its volume, to 0.003 eV/Å, and found its force constants by perturbation theory, at 500 eV and Γ. They were interpolated to 4×4×4 wavevectors, with the long-ranged forces of the Born charges. A mode's diffusivity sums its couplings to the others by the heat flux, and we gave that sum's delta function a Gaussian's standard deviation of 1.2 meV, which is four spacings of the lower half of the modes. The modes have Bose–Einstein statistics, and the structure is frozen at every temperature. Anharmonicity, the long free paths of sound waves, any electrons' heat and a film's interfaces are left out.", "known_error": "It usually reads low, and it failed its check on films. For about 55 bulk oxide glasses at room temperature, it gave a median 0.8 of the measured value, and 0.65 to 1.1 for eight in ten. About a quarter of those were measured as diffusivities, which we multiplied by our own heat capacities. For 19 oxide and nitride films the median was 0.8 too, but that range was 0.5 to 1.6, and it predicted the changes between one laboratory's films no better than assuming none. In–Zn and In–Ga–Zn oxides read 0.45 to 0.75, and no oxide of Hf or Zr could be checked. Other temperatures are nearly unchecked, and the cold values can be much lower still, as Si₃N₄'s was at 100 K.", "at_300_k_w_per_m_k": 0.713, "along_x_y_and_z_at_300_k_w_per_m_k": [0.713, 0.66, 0.766], "by_temperature_w_per_m_k": {"100 K": 0.361, "150 K": 0.495, "200 K": 0.593, "250 K": 0.663, "300 K": 0.713, "400 K": 0.776, "500 K": 0.812, "600 K": 0.834}}, "dielectric_response": {"method": "Perturbation theory in r²SCAN+rVV10 by our DFT code, on a shifted 2×2×2 mesh, with the ions' part from the harmonic modes at Γ. One soft mode can dominate that part in a cell.", "known_error": "These weren't themselves checked against measurements. In 356 oxide cells both constants were a median 2% above those of a method in VASP, whose static constant erred by about 25% against measured oxides. That one was 1.6 to 1.8 times too high for five of nine films with much La or Zr, and only 0.4 to 0.6 of the four highest measured constants, those of Nb₂O₅, SrTa₂O₆, LaLuO₃ and a bismuth borate.", "electronic_dielectric_constant": 3.66, "static_dielectric_constant": 15.5, "mean_born_charges_e": {"Al": 2.86, "Hf": 4.78, "La": 4.14, "O": -2.23, "Si": 3.42}}, "run_times": ["r²SCAN+rVV10 relaxation, perturbation theory with a field and Allen–Feldman sums in our DFT code (97 atoms): 485 s on 16 vCPUs (AMD EPYC)."]}